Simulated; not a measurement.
{"formula": "RbH2PO3", "space_group": "P2_1/c", "property": "point defect", "of": {"defect": "Rb vacancy", "site": ["Rb", "4e", 0.3992, 0.2408, 0.4875]}, "method": {"name": "HSE06 supercell at one k-point, with the atoms held where r²SCAN left them after a search in PBEsol, and corrected for its size", "program": "VASP 6.6.1, with our DFT code for the band gap and the permittivities, and pydefect 0.10.1 for the correction", "known_error": "This sort of defect wasn't checked systematically, but donors' levels deeper than 0.1 eV were 0.3 eV from measured ones on average, and anion vacancies' 0.5 eV; it binds localised holes less deeply than our study in r²SCAN, by up to 2 eV in the widest gaps."}, "notes": ["The remaining notes are on the crystal's structure and ground state.", "The gap in r²SCAN is typically 20 to 30% too narrow, by our tests."], "caution": "Some of these results are doubtful; see the notes after them.", "values": {"host_band_gap_eV": 8.1, "stable_charges": [0, -1], "further_charges_may_be_stable": true, "transition_levels": [{"charges": "0/-1", "above_valence_band_eV": 1.13, "below_conduction_band_eV": 6.97}]}, "structure": {"cell": {"a": 7.547, "b": 8.695, "c": 12.535, "beta": 102.59}, "sites": [["Rb", "4e", 0.0531, 0.0192, 0.2305], ["Rb", "4e", 0.3992, 0.2408, 0.4875], ["H", "4e", 0.1945, 0.5906, 0.0187], ["H", "4e", 0.2676, 0.5916, 0.5487], ["H", "4e", 0.2357, 0.1505, 0.6931], ["H", "4e", 0.3704, 0.6384, 0.2444], ["P", "4e", 0.0719, 0.715, 0.0027], ["P", "4e", 0.4738, 0.5022, 0.2529], ["O", "4e", -0.0008, 0.7368, 0.1036], ["O", "4e", 0.062, 0.1891, 0.604], ["O", "4e", 0.1943, 0.6436, 0.4815], ["O", "4e", 0.3297, 0.1291, 0.7612], ["O", "4e", 0.395, 0.0052, 0.1374], ["O", "4e", 0.4497, 0.5149, 0.847]], "relaxed_in": "r²SCAN", "starting_structure": "a measured one from the Crystallography Open Database"}, "ground_state": {"method": "r²SCAN", "program": "our DFT code", "energy_above_hull_meV_per_atom": 4, "magnetic_order": "none"}, "notes_on_the_results": {"notes": ["Charges from +1 to −1 were calculated, in a supercell of 112 atoms whose images lie 11.5 Å apart. There, at one mean-value k-point, away from Γ, VASP relaxed six defect structures with PBEsol, and then, with r²SCAN, the best at each charge that the defect held. A relaxation stops, often at its first step in the second functional, once it is predicted to gain under 4 meV more in the first or 8 meV in the second, and that gain is counted. One that runs out of steps may have up to 50 meV left. The size correction (after Kumagai and Oba) uses a static permittivity of 4.7 to 5.6 by axis. Of two sites it is on the one that is lowest at a charge of −1, by 0.01 eV in PBEsol. Its other charges were started only there, and on another site its levels may differ.", "VASP then ran HSE06 on two of the defect's structures and on the perfect cell, with the atoms held. Those are the states that were stable in r²SCAN or might become so, and the hybrid hasn't tested any other charge. The valence-band top is the perfect cell's highest level, moved by r²SCAN's step from its k-point to the true top, and the gap of 8.1 eV is HSE06's by our DFT code.", "As the Fermi level rises through the gap, the defect's charge goes from 0 to −1. (0/−1) lies 1.13 eV above the valence-band top and 6.97 eV below the conduction-band bottom. No positive state was found to be stable in the gap (but no starting structure put a second hole into the first one's distortion).", "Counting from the valence-band top, the study from r²SCAN's energies, in the same gap, has (0/−1) at 2.39 eV. That study's energy at a charge of 0 isn't plain r²SCAN's, whose self-interaction tends to spread a carrier. The trapped hole's energy is taken from its orbital, as calculated in the same structure without that carrier.", "At a charge of −1, its 8 nearest O (at first 2.90 to 3.35 Å away) move by up to 0.3 Å outwards, and its 5 nearest H (at first 3.02 to 3.35 Å away) move about 0.05 Å inwards. At a charge of 0, with one unpaired electron and 63% of the atoms' spin on one O, its 8 nearest O (at first 2.90 to 3.35 Å away) move by up to 0.4 Å outwards, and its 5 nearest H (at first 3.02 to 3.35 Å away) move about 0.05 Å inwards.", "With self-interaction taken out, the study in r²SCAN traps a hole 2.39 eV from the valence-band top, at a charge of 0. Methods can differ by half an eV or more on such a carrier, even on one structure.", "HSE06 often makes so wide a gap too narrow, by a few tenths of an eV or, in the widest, by over 2 eV, so levels may lie further from one edge or both than is given, and one just inside the true gap may be missed."]}, "run_times": {"this_property": ["Our DFT code, r²SCAN single point (56 atoms, 12 k-points): 10 s on 16 vCPUs (AMD EPYC).", "Our DFT code, HSE06 single point with band energies (56 atoms, 12 k-points, bands at 2 k-points): 3.8 min on 32 vCPUs (AMD EPYC).", "Our DFT code, r²SCAN single point with band energies (56 atoms, 24 k-points, bands at 4 k-points): 12 s on 16 vCPUs (AMD EPYC).", "Our DFT code, r²SCAN DFPT Γ-point phonons, permittivity and Born charges with their ground state (56 atoms, 12 k-points, further k-points of its own for the field's response): 2.8 min on 16 vCPUs (AMD EPYC).", "pydefect, finite-size charge corrections, 15 runs: 2 to 3 s each on 4 vCPUs, summing to 37 s.", "Its runs, timed or not, include those on the perfect crystal, and the semilocal search for the defect's structures."]}}